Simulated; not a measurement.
{"formula": "Y2Cr2O7", "space_group": "C2/m", "property": "electric field gradients and quadrupole couplings", "method": {"name": "r²SCAN+U (U = 1 eV on Cr)", "program": "dft", "known_error": "In our tests on 74 crystals, none a known magnet or with a U, 83 quadrupole couplings lay typically 10% from the measured ones, but small ones can be far off, and in four salts with nearly degenerate d orbitals Fe's Mössbauer splittings were mostly 1.6 to 3 times too large."}, "notes": ["The gradients are for atoms at rest. Vzz is the tensor's principal value of largest size. A coupling is the size of eQVzz/h, for the isotope's tabulated quadrupole moment Q (Stone, IAEA, INDC(NDS)-0833, 2021). A site's number counts its element's sites in the structure's order.", "The gradients are those of the magnetic state, whose order, uneven filling of the orbitals or slight distortion can give a site a gradient or an asymmetry that the structure's symmetry forbids. Where it makes a site's atoms differ, the largest is given. An NQR line leaves out the hyperfine field of that order, which would split it.", "The remaining notes are on the crystal's structure and ground state.", "In our tests on oxides, the gap in r²SCAN with a U missed measured ones by 0.5 eV on average, and was about as often too wide as too narrow.", "r²SCAN+U can choose the wrong magnetic order, or give one to a crystal that really has none."], "caution": "Some of these results are doubtful; see the notes after them.", "structure": {"cell": {"a": 6.769, "b": 9.311, "c": 5.052, "beta": 101.22}, "sites": [["Y", "4g", 0, 0.3083, 0], ["Cr", "4i", 0.2393, 0, 0.4044], ["O", "2c", 0, 0, 0.5], ["O", "4i", 0.4112, 0, 0.7214], ["O", "8j", 0.234, 0.1592, 0.2114]], "relaxed_in": "r²SCAN+U (U = 1 eV on Cr)", "starting_structure": "a calculated one from the Alexandria database"}, "values": {"sites": {"Y": {"Vzz_1e21_V_per_m2": 6.5, "asymmetry": 0.77}, "Cr": {"Vzz_1e21_V_per_m2": -0.76, "asymmetry": 0.97, "isotope": "53Cr", "quadrupole_coupling_size_MHz": 2.77, "highest_NQR_line_MHz": 1.59}, "O1": {"Vzz_1e21_V_per_m2": 7.47, "asymmetry": 0.03, "Vzz_axis": "towards a neighbouring Cr", "isotope": "17O", "quadrupole_coupling_size_MHz": 4.62, "highest_NQR_line_MHz": 1.39}, "O2": {"Vzz_1e21_V_per_m2": 4.98, "asymmetry": 0.56, "Vzz_axis": "towards a neighbouring Cr", "isotope": "17O", "quadrupole_coupling_size_MHz": 3.08, "highest_NQR_line_MHz": 0.876}, "O3": {"Vzz_1e21_V_per_m2": 4.96, "asymmetry": 0.7, "Vzz_axis": "towards a neighbouring Cr", "isotope": "17O", "quadrupole_coupling_size_MHz": 3.07, "highest_NQR_line_MHz": 0.853}}}, "ground_state": {"method": "r²SCAN+U", "program": "dft", "energy_above_hull_meV_per_atom": 107, "magnetic_order": "antiferromagnetic"}, "notes_on_the_results": {"notes": ["By Löwdin's projections, O1's p orbital along the axis of Vzz holds 1.49 electrons, and the two across it 1.73 each on average; O2's p orbital along the axis of Vzz holds 1.56 electrons, and the two across it 1.72 each on average; O3's p orbital along the axis of Vzz holds 1.55 electrons, and the two across it 1.71 each on average. These counts move charge from anions to cations, so they compare only between sites with like neighbours, and to about 0.03 electron. In our tests such counts followed large changes of a gradient, but not always those of about 10%.", "Where the asymmetry is near 1, Vzz's sign and axis say little.", "The remaining notes are on the crystal's structure and ground state.", "Another structure of this formula, one built by analogy with a form of Y₂Mn₂O₇, in space group I4_1/a, lies 69 meV per atom below the crystal.", "The electrons with a U may settle in several states, and this is the lowest that a search found in this cell."]}, "run_times": {"this_property": ["r²SCAN+U single point with electric field gradients (22 atoms, 140 k-points, spin-polarised): 41 s on 16 vCPUs (Intel Xeon).", "r²SCAN+U single point (22 atoms, 140 k-points, spin-polarised): 55 s on 16 vCPUs (Intel Xeon).", "Together these used 26 vCPU-minutes."]}}